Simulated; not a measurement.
{"material": "Al₀.₁₈₇₅Ga₀.₈₁₂₅N/Al₀.₅Ga₀.₅N on GaN(0001)", "family": "junctions of wurtzite nitrides and oxides", "design": {"substrate": "GaN", "face": "0001", "first": "Al0.1875Ga0.8125N", "second": "Al0.5Ga0.5N"}, "junction": "Al₀.₁₈₇₅Ga₀.₈₁₂₅N/Al₀.₅Ga₀.₅N on GaN(0001)", "substrate": "GaN", "face": "0001", "method": "VASP. Each layer is strained to the substrate's lattice and relaxed in r²SCAN+rVV10. Its band edges are HSE06's, plus the shift that spin–orbit coupling gives the valence edge in r²SCAN. A superlattice of the two, relaxed in r²SCAN, lines them up. An alloy's conduction edge is the centre of its lowest unfolded valley.", "check_against_measurements": {"summary": "Against ten measured wurtzite junctions, all with GaN or ZnO as one side, changes in the barrier for holes were worse than predicting none. That comes from ScAlN on GaN, which missed a second-hand value (Jin et al., 2020, as quoted by Lonergan et al., 2026) by 0.79 eV. Our DFT code gives the same barrier within 0.01, and the cause is unchecked. Scandium was left out of these rules after that was seen. The other nine missed by 0.07 on average, where their measured barriers average only 0.11 and none is over 0.25, so they miss the bar too. Of four barriers for electrons, two came out at about half the measured value, and one at over twice it. Larger barriers are unchecked, and the gaps weren't scored.", "properties": {"barrier for electrons": {"bar": "missed, with only four measured junctions against the six needed, which were 0.18 eV off on barriers that average 0.33", "least_change_taken_as_resolved": "0.35 eV"}, "barrier for holes": {"bar": "missed, with an error in a change of 0.25 eV, or 0.09 without one junction with scandium, where predicting no change has 0.17 and the bar is half of that", "least_change_taken_as_resolved": "0.35 eV"}}, "failed": {"barrier for holes, counting one junction with scandium, which was then left out of the family": "an error in a change of 0.25 eV, against a bar of 0.09 and 0.17 for predicting no change"}}, "limits": "The atoms are at rest and the interfaces abrupt. Each layer is taken as coherent and uniform, whether or not it could be grown so. This method's gaps are mostly too small, by up to about 0.3 eV in cubic III–V compounds, 0.5 in cubic II–VI ones and 0.9 in ZnO, so it can close a narrow gap that is really open. On this polar face the layers' polarisation gives them fields. The barriers are the steps at the interfaces, without those. An alloy's small cell can split its top valence bands without any strain, which lifts its valence edge. The small cell also mixes the valleys, so the conduction edge can lie 0.3 eV above the cell's lowest level, and is then uncertain by about 0.1. The line-up is the mean over two cuts of the alloy's cell, of which the first is shown.", "definition": "A barrier is the step in energy that a carrier meets in passing from the first layer into the second, as the mean of the superlattice's two interfaces. For electrons it is the second layer's conduction edge less the first's, and for holes the first layer's valence edge less the second's.", "barriers_eV": {"HSE06": {"electrons": 0.363, "holes": 0.182}, "HSE06 with spin–orbit coupling": {"electrons": 0.363, "holes": 0.186}}, "alignment_as_calculated": "of type I, with both carriers in the first layer, though its smaller barrier is near enough to zero for the method's error to change the type", "fields_along_0001_in_the_superlattices_layers_MV_per_cm": [-1.8, 1.4], "first_layer": {"material": "Al0.1875Ga0.8125N", "cell": "one special quasirandom structure of 32 atoms", "unstrained_a_by_Vegards_law_A": 3.167, "mean_strain_in_plane_percent": 0.47, "strain_along_growth_axis_percent": -0.15, "mean_tensile_stress_in_plane_GPa": 2.3, "mean_bond_lengths_A": {"Al–N": 1.901, "Ga–N": 1.951}, "band_gap_eV": {"HSE06": 3.575, "HSE06 with spin–orbit coupling": 3.572}, "HSE06_valleys_above_conduction_edge_eV": {"Γ": [0.0], "U": [1.95, 1.97, 1.95], "K": [2.77], "M": [2.78, 2.81, 2.78]}, "r2SCAN_splitting_of_top_two_valence_bands_by_strain_and_the_cells_low_symmetry_eV": 0.005, "structure_before_relaxing": {"cell_A": [[6.364, 0.0, 0.0], [-3.182, 5.511, 0.0], [0.0, 0.0, 10.255]], "symbols": ["Al", "N", "Ga", "N", "Ga", "N", "Ga", "N", "Ga", "N", "Ga", "N", "Ga", "N", "Ga", "N", "Al", "N", "Ga", "N", "Ga", "N", "Ga", "N", "Ga", "N", "Al", "N", "Ga", "N", "Ga", "N"], "positions_A": [[0.0, 1.837, 1.282], [0.0, 1.837, 3.205], [1.591, 0.919, 3.846], [1.591, 0.919, 0.641], [0.0, 1.837, 6.409], [0.0, 1.837, 8.332], [1.591, 0.919, 8.973], [1.591, 0.919, 5.768], [-1.591, 4.593, 1.282], [-1.591, 4.593, 3.205], [0.0, 3.674, 3.846], [0.0, 3.674, 0.641], [-1.591, 4.593, 6.409], [-1.591, 4.593, 8.332], [0.0, 3.674, 8.973], [0.0, 3.674, 5.768], [3.182, 1.837, 1.282], [3.182, 1.837, 3.205], [4.773, 0.919, 3.846], [4.773, 0.919, 0.641], [3.182, 1.837, 6.409], [3.182, 1.837, 8.332], [4.773, 0.919, 8.973], [4.773, 0.919, 5.768], [1.591, 4.593, 1.282], [1.591, 4.593, 3.205], [3.182, 3.674, 3.846], [3.182, 3.674, 0.641], [1.591, 4.593, 6.409], [1.591, 4.593, 8.332], [3.182, 3.674, 8.973], [3.182, 3.674, 5.768]]}, "structure_after_relaxing": {"cell_A": [[6.364, 0.0, 0.0], [-3.182, 5.511, 0.0], [0.0, 0.0, 10.269]], "symbols": ["Al", "N", "Ga", "N", "Ga", "N", "Ga", "N", "Ga", "N", "Ga", "N", "Ga", "N", "Ga", "N", "Al", "N", "Ga", "N", "Ga", "N", "Ga", "N", "Ga", "N", "Al", "N", "Ga", "N", "Ga", "N"], "positions_A": [[-0.0, 1.835, 1.272], [-0.0, 1.837, 3.161], [1.592, 0.925, 3.822], [1.594, 0.958, 0.695], [0.0, 1.835, 6.41], [-0.0, 1.834, 8.36], [1.593, 0.921, 8.998], [1.591, 0.921, 5.773], [-1.593, 4.591, 1.283], [-1.626, 4.573, 3.236], [-0.0, 3.668, 3.833], [0.0, 3.636, 0.672], [-1.598, 4.591, 6.399], [-1.593, 4.596, 8.357], [-0.0, 3.674, 8.986], [0.0, 3.672, 5.783], [3.182, 1.838, 1.283], [3.182, 1.879, 3.182], [4.772, 0.925, 3.822], [4.77, 0.958, 0.695], [3.182, 1.842, 6.401], [3.182, 1.837, 8.351], [4.771, 0.921, 8.998], [4.773, 0.921, 5.773], [1.593, 4.591, 1.283], [1.626, 4.573, 3.236], [3.182, 3.668, 3.828], [3.182, 3.633, 0.667], [1.598, 4.591, 6.399], [1.593, 4.596, 8.357], [3.182, 3.672, 8.988], [3.182, 3.671, 5.726]]}}, "second_layer": {"material": "Al0.5Ga0.5N", "cell": "one special quasirandom structure of 32 atoms", "unstrained_a_by_Vegards_law_A": 3.142, "mean_strain_in_plane_percent": 1.27, "strain_along_growth_axis_percent": -0.5, "mean_tensile_stress_in_plane_GPa": 6.0, "mean_bond_lengths_A": {"Al–N": 1.906, "Ga–N": 1.957}, "band_gap_eV": {"HSE06": 4.12, "HSE06 with spin–orbit coupling": 4.121}, "HSE06_valleys_above_conduction_edge_eV": {"Γ": [0.0], "U": [1.61, 1.62, 1.62], "K": [2.23], "M": [2.25, 2.27, 2.3]}, "r2SCAN_splitting_of_top_two_valence_bands_by_strain_and_the_cells_low_symmetry_eV": 0.084, "structure_before_relaxing": {"cell_A": [[6.364, 0.0, 0.0], [-3.182, 5.511, 0.0], [0.0, 0.0, 10.075]], "symbols": ["Al", "N", "Al", "N", "Ga", "N", "Ga", "N", "Al", "N", "Al", "N", "Ga", "N", "Ga", "N", "Al", "N", "Ga", "N", "Al", "N", "Ga", "N", "Ga", "N", "Al", "N", "Ga", "N", "Al", "N"], "positions_A": [[0.0, 1.837, 1.259], [0.0, 1.837, 3.149], [1.591, 0.919, 3.778], [1.591, 0.919, 0.63], [0.0, 1.837, 6.297], [0.0, 1.837, 8.186], [1.591, 0.919, 8.816], [1.591, 0.919, 5.667], [-1.591, 4.593, 1.259], [-1.591, 4.593, 3.149], [0.0, 3.674, 3.778], [0.0, 3.674, 0.63], [-1.591, 4.593, 6.297], [-1.591, 4.593, 8.186], [0.0, 3.674, 8.816], [0.0, 3.674, 5.667], [3.182, 1.837, 1.259], [3.182, 1.837, 3.149], [4.773, 0.919, 3.778], [4.773, 0.919, 0.63], [3.182, 1.837, 6.297], [3.182, 1.837, 8.186], [4.773, 0.919, 8.816], [4.773, 0.919, 5.667], [1.591, 4.593, 1.259], [1.591, 4.593, 3.149], [3.182, 3.674, 3.778], [3.182, 3.674, 0.63], [1.591, 4.593, 6.297], [1.591, 4.593, 8.186], [3.182, 3.674, 8.816], [3.182, 3.674, 5.667]]}, "structure_after_relaxing": {"cell_A": [[6.364, 0.0, 0.0], [-3.182, 5.511, 0.0], [0.0, 0.0, 10.101]], "symbols": ["Al", "N", "Al", "N", "Ga", "N", "Ga", "N", "Al", "N", "Al", "N", "Ga", "N", "Ga", "N", "Al", "N", "Ga", "N", "Al", "N", "Ga", "N", "Ga", "N", "Al", "N", "Ga", "N", "Al", "N"], "positions_A": [[0.003, 1.836, 1.266], [0.034, 1.854, 3.161], [1.595, 0.919, 3.743], [1.593, 0.917, 0.713], [0.009, 1.838, 6.275], [0.005, 1.837, 8.224], [1.597, 0.92, 8.846], [1.63, 0.937, 5.647], [-1.597, 4.591, 1.264], [-1.597, 4.592, 3.171], [-0.006, 3.673, 3.743], [-0.037, 3.654, 0.701], [-1.593, 4.594, 6.276], [-1.627, 4.577, 8.237], [-0.005, 3.676, 8.846], [-0.002, 3.676, 5.636], [3.18, 1.844, 1.257], [3.146, 1.862, 3.148], [4.768, 0.926, 3.761], [4.771, 0.96, 0.695], [3.174, 1.842, 6.285], [3.175, 1.879, 8.19], [4.765, 0.925, 8.831], [4.736, 0.938, 5.715], [1.6, 4.587, 1.256], [1.596, 4.553, 3.208], [3.188, 3.669, 3.759], [3.223, 3.651, 0.635], [1.595, 4.584, 6.285], [1.625, 4.571, 8.251], [3.185, 3.668, 8.833], [3.185, 3.631, 5.653]]}}, "superlattice_before_relaxing": {"cell_A": [[6.364, 0.0, 0.0], [-3.182, 5.511, 0.0], [0.0, 0.0, 30.554]], "symbols": ["Al", "N", "Ga", "N", "Ga", "N", "Ga", "N", "Ga", "N", "Ga", "N", "Ga", "N", "Ga", "N", "Al", "N", "Ga", "N", "Ga", "N", "Ga", "N", "Ga", "N", "Al", "N", "Ga", "N", "Ga", "N", "Al", "N", "Ga", "N", "Ga", "N", "Ga", "N", "Al", "N", "Ga", "N", "Ga", "N", "Al", "N", "Al", "N", "Al", "N", "Ga", "N", "Ga", "N", "Al", "N", "Al", "N", "Ga", "N", "Ga", "N", "Al", "N", "Ga", "N", "Al", "N", "Ga", "N", "Ga", "N", "Al", "N", "Ga", "N", "Al", "N", "Al", "N", "Al", "N", "Al", "N", "Al", "N", "Al", "N", "Ga", "N", "Ga", "N", "Al", "N"], "positions_A": [[-0.0, 1.835, 1.272], [-0.0, 1.837, 3.161], [1.592, 0.925, 3.822], [1.594, 0.958, 0.695], [0.0, 1.835, 6.41], [-0.0, 1.834, 8.36], [1.593, 0.921, 8.998], [1.591, 0.921, 5.773], [-1.593, 4.591, 1.283], [-1.626, 4.573, 3.236], [-0.0, 3.668, 3.833], [0.0, 3.636, 0.672], [-1.598, 4.591, 6.399], [-1.593, 4.596, 8.357], [-0.0, 3.674, 8.986], [-0.0, 3.672, 5.783], [3.182, 1.838, 1.283], [3.182, 1.879, 3.182], [4.772, 0.925, 3.822], [4.77, 0.958, 0.695], [3.182, 1.842, 6.401], [3.182, 1.837, 8.351], [4.771, 0.921, 8.998], [4.773, 0.921, 5.773], [1.593, 4.591, 1.283], [1.626, 4.573, 3.236], [3.182, 3.668, 3.828], [3.182, 3.633, 0.667], [1.598, 4.591, 6.399], [1.593, 4.596, 8.357], [3.182, 3.672, 8.988], [3.182, 3.671, 5.726], [-0.0, 1.835, 11.54], [-0.0, 1.837, 13.43], [1.592, 0.925, 14.09], [1.594, 0.958, 10.963], [-1.593, 4.591, 11.552], [-1.626, 4.573, 13.505], [-0.0, 3.668, 14.102], [0.0, 3.636, 10.941], [3.182, 1.838, 11.552], [3.182, 1.879, 13.45], [4.772, 0.925, 14.09], [4.77, 0.958, 10.963], [1.593, 4.591, 11.552], [1.626, 4.573, 13.505], [3.182, 3.668, 14.097], [3.182, 3.633, 10.936], [0.003, 1.836, 16.669], [0.034, 1.854, 18.564], [1.595, 0.919, 19.146], [1.593, 0.917, 16.116], [0.009, 1.838, 21.678], [0.005, 1.837, 23.627], [1.597, 0.92, 24.249], [1.63, 0.937, 21.05], [-1.597, 4.591, 16.667], [-1.597, 4.592, 18.574], [-0.006, 3.673, 19.146], [-0.037, 3.654, 16.104], [-1.593, 4.594, 21.679], [-1.627, 4.577, 23.64], [-0.005, 3.676, 24.249], [-0.002, 3.676, 21.039], [3.18, 1.844, 16.66], [3.146, 1.862, 18.551], [4.768, 0.926, 19.164], [4.771, 0.96, 16.098], [3.174, 1.842, 21.688], [3.175, 1.879, 23.593], [4.765, 0.925, 24.234], [4.736, 0.938, 21.118], [1.6, 4.587, 16.659], [1.596, 4.553, 18.611], [3.188, 3.669, 19.162], [3.223, 3.651, 16.038], [1.595, 4.584, 21.688], [1.625, 4.571, 23.655], [3.185, 3.668, 24.236], [3.185, 3.631, 21.056], [0.003, 1.836, 26.769], [0.034, 1.854, 28.665], [1.595, 0.919, 29.247], [1.593, 0.917, 26.217], [-1.597, 4.591, 26.768], [-1.597, 4.592, 28.675], [-0.006, 3.673, 29.247], [-0.037, 3.654, 26.205], [3.18, 1.844, 26.761], [3.146, 1.862, 28.652], [4.768, 0.926, 29.265], [4.771, 0.96, 26.199], [1.6, 4.587, 26.76], [1.596, 4.553, 28.712], [3.188, 3.669, 29.263], [3.223, 3.651, 26.138]]}, "superlattice_after_relaxing": {"cell_A": [[6.364, 0.0, 0.0], [-3.182, 5.511, 0.0], [0.0, 0.0, 30.554]], "symbols": ["Al", "N", "Ga", "N", "Ga", "N", "Ga", "N", "Ga", "N", "Ga", "N", "Ga", "N", "Ga", "N", "Al", "N", "Ga", "N", "Ga", "N", "Ga", "N", "Ga", "N", "Al", "N", "Ga", "N", "Ga", "N", "Al", "N", "Ga", "N", "Ga", "N", "Ga", "N", "Al", "N", "Ga", "N", "Ga", "N", "Al", "N", "Al", "N", "Al", "N", "Ga", "N", "Ga", "N", "Al", "N", "Al", "N", "Ga", "N", "Ga", "N", "Al", "N", "Ga", "N", "Al", "N", "Ga", "N", "Ga", "N", "Al", "N", "Ga", "N", "Al", "N", "Al", "N", "Al", "N", "Al", "N", "Al", "N", "Al", "N", "Ga", "N", "Ga", "N", "Al", "N"], "positions_A": [[0.007, 1.839, 1.245], [0.003, 1.839, 3.141], [1.591, 0.924, 3.804], [1.594, 0.958, 0.638], [-0.001, 1.835, 6.401], [-0.001, 1.834, 8.363], [1.593, 0.922, 8.999], [1.59, 0.92, 5.765], [-1.594, 4.592, 1.252], [-1.627, 4.573, 3.215], [-0.001, 3.669, 3.813], [-0.004, 3.634, 0.624], [-1.598, 4.591, 6.391], [-1.594, 4.595, 8.36], [0.0, 3.674, 8.99], [-0.001, 3.672, 5.773], [3.175, 1.842, 1.258], [3.178, 1.88, 3.163], [4.772, 0.925, 3.795], [4.77, 0.959, 0.702], [3.182, 1.842, 6.39], [3.182, 1.837, 8.352], [4.77, 0.921, 9.001], [4.773, 0.921, 5.759], [1.593, 4.583, 1.256], [1.625, 4.57, 3.217], [3.182, 3.668, 3.81], [3.185, 3.631, 0.621], [1.597, 4.592, 6.388], [1.593, 4.596, 8.358], [3.181, 3.672, 8.991], [3.182, 3.672, 5.716], [0.001, 1.834, 11.55], [0.002, 1.835, 13.447], [1.592, 0.924, 14.115], [1.594, 0.958, 10.973], [-1.594, 4.593, 11.562], [-1.626, 4.575, 13.521], [-0.004, 3.666, 14.119], [0.001, 3.636, 10.955], [3.181, 1.837, 11.562], [3.18, 1.877, 13.468], [4.773, 0.929, 14.112], [4.77, 0.957, 10.977], [1.594, 4.591, 11.569], [1.626, 4.573, 13.534], [3.187, 3.666, 14.117], [3.181, 3.632, 10.95], [0.005, 1.835, 16.659], [0.036, 1.855, 18.555], [1.596, 0.918, 19.142], [1.591, 0.918, 16.089], [0.01, 1.838, 21.681], [0.005, 1.838, 23.633], [1.598, 0.92, 24.26], [1.631, 0.937, 21.047], [-1.596, 4.59, 16.649], [-1.595, 4.592, 18.56], [-0.006, 3.673, 19.143], [-0.036, 3.65, 16.079], [-1.594, 4.593, 21.682], [-1.627, 4.577, 23.645], [-0.005, 3.677, 24.26], [-0.002, 3.676, 21.037], [3.179, 1.842, 16.643], [3.146, 1.861, 18.537], [4.768, 0.925, 19.159], [4.775, 0.961, 16.078], [3.175, 1.843, 21.69], [3.176, 1.881, 23.597], [4.765, 0.926, 24.246], [4.737, 0.938, 21.115], [1.6, 4.586, 16.645], [1.596, 4.553, 18.599], [3.189, 3.668, 19.153], [3.222, 3.65, 16.019], [1.596, 4.583, 21.691], [1.625, 4.571, 23.661], [3.186, 3.668, 24.249], [3.186, 3.63, 21.05], [0.003, 1.837, 26.79], [0.035, 1.856, 28.684], [1.592, 0.922, 29.282], [1.593, 0.917, 26.231], [-1.597, 4.592, 26.791], [-1.595, 4.595, 28.701], [-0.007, 3.671, 29.283], [-0.038, 3.655, 26.219], [3.179, 1.843, 26.783], [3.145, 1.86, 28.677], [4.77, 0.928, 29.3], [4.771, 0.962, 26.214], [1.598, 4.589, 26.784], [1.593, 4.555, 28.739], [3.187, 3.669, 29.287], [3.222, 3.652, 26.156]]}, "run_times": ["r²SCAN+rVV10 relaxation of a strained layer in VASP, 2 runs (32 atoms): 1,066 to 2,095 s each on 16 vCPUs (Intel Xeon).", "r²SCAN and HSE06 levels of a strained layer in VASP, 2 runs (32 atoms): 1,725 to 1,889 s each on 16 vCPUs (AMD EPYC, Intel Xeon).", "r²SCAN levels of a strained layer, without and with spin–orbit coupling, in VASP, 2 runs (32 atoms): 636 to 968 s each on 16 vCPUs (Intel Xeon).", "r²SCAN relaxation of the superlattice in VASP, 2 runs (96 atoms): 1,950 to 3,623 s each on 60 vCPUs (AMD EPYC, Intel Xeon)."]}